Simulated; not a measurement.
{"formula": "Ag2PO3F", "space_group": "C2/c", "property": "electric field gradients and quadrupole couplings", "method": {"name": "r²SCAN", "program": "dft", "known_error": "In our tests on 74 crystals, 83 quadrupole couplings of various elements lay typically 10% from the measured ones, and within 25% four times in five, though small ones can be far off."}, "notes": ["The gradients are for atoms at rest. Vzz is the tensor's principal value of largest size. A coupling is the size of eQVzz/h, for the isotope's tabulated quadrupole moment Q (Stone, IAEA, INDC(NDS)-0833, 2021). A site's number counts its element's sites in the structure's order.", "The remaining notes are on the crystal's structure and ground state.", "r²SCAN puts Cu's and Ag's filled d levels too high, so such a compound's gap is typically 0.8 to 1.5 eV too narrow, and can close."], "values": {"sites": {"Ag1": {"Vzz_1e21_V_per_m2": 12.4, "asymmetry": 0.39}, "Ag2": {"Vzz_1e21_V_per_m2": -5.94, "asymmetry": 0.56}, "Ag3": {"Vzz_1e21_V_per_m2": 7.71, "asymmetry": 0.08}, "P": {"Vzz_1e21_V_per_m2": 7.62, "asymmetry": 0.04}, "O1": {"Vzz_1e21_V_per_m2": 8.03, "asymmetry": 0.38, "Vzz_axis": "towards a neighbouring P", "isotope": "17O", "quadrupole_coupling_size_MHz": 4.97, "highest_NQR_line_MHz": 1.45}, "O2": {"Vzz_1e21_V_per_m2": 7.91, "asymmetry": 0.38, "Vzz_axis": "towards a neighbouring P", "isotope": "17O", "quadrupole_coupling_size_MHz": 4.89, "highest_NQR_line_MHz": 1.43}, "O3": {"Vzz_1e21_V_per_m2": 7.69, "asymmetry": 0.51, "Vzz_axis": "towards a neighbouring P", "isotope": "17O", "quadrupole_coupling_size_MHz": 4.76, "highest_NQR_line_MHz": 1.36}, "F": {"Vzz_1e21_V_per_m2": 17.1, "asymmetry": 0.06}}}, "structure": {"cell": {"a": 9.35, "b": 5.446, "c": 14.825, "beta": 84.83}, "sites": [["Ag", "4a", 0, 0, 0], ["Ag", "4e", 0, 0.0336, 0.25], ["Ag", "8f", 0.1255, 0.4466, 0.6768], ["P", "8f", 0.1947, 0.4506, 0.883], ["O", "8f", 0.0802, 0.2547, 0.8751], ["O", "8f", 0.1539, 0.1491, 0.1146], ["O", "8f", 0.1839, 0.3364, 0.3176], ["F", "8f", 0.1571, 0.4339, 0.4805]], "relaxed_in": "r²SCAN", "starting_structure": "a measured one from the Crystallography Open Database"}, "ground_state": {"method": "r²SCAN", "program": "dft", "energy_above_hull_meV_per_atom": 4, "magnetic_order": "none"}, "notes_on_the_results": {"notes": ["By Löwdin's projections, O1's p orbital along the axis of Vzz holds 1.57 electrons, and the two across it 1.78 each on average; O2's p orbital along the axis of Vzz holds 1.57 electrons, and the two across it 1.78 each on average; O3's p orbital along the axis of Vzz holds 1.58 electrons, and the two across it 1.77 each on average. These counts move charge from anions to cations, so they compare only between sites with like neighbours, and to about 0.03 electron. In our tests such counts followed large changes of a gradient, but not always those of about 10%."]}, "run_times": {"this_property": ["r²SCAN single point with electric field gradients (28 atoms, 98 k-points): 10 s on 16 vCPUs (AMD EPYC).", "r²SCAN single point (28 atoms, 98 k-points): 17 s on 16 vCPUs (AMD EPYC).", "Together these used 7.2 vCPU-minutes."]}}